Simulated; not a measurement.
{"formula": "ZnMnGa4S8", "space_group": "C2", "property": "lattice thermal conductivity", "of": {"temperature_K": 300}, "method": {"name": "the phonons' Boltzmann equation with three-phonon, four-phonon and isotope scattering but none by spins, and wave-like tunnelling between branches, on forces from r²SCAN", "program": "The DFT code, phono3py 4.13 and FourPhonon 1.3, with our own scripts for the force constants", "known_error": "In our test of r²SCAN near 300 K on 44 crystals that are bonded in three dimensions, it lay typically 13% above single crystals' measured values and 50% above polycrystals', and one in ten was off by a factor of 2. None of those was a metal or a magnet, or held hydrogen."}, "notes": ["The conductivity is a mean over directions, for the perfect lattice as it is at 0 K, whether or not that survives to this temperature.", "The force constants were fitted to the forces in 70 randomly displaced supercells, with Born charges found by perturbation theory with PBEsol+U, on the crystal as relaxed in that, with a U of 3.9 eV on Mn.", "The strongest bonds set the cubic forces' share, which says little of a loosely held atom.", "The carriers' medians are weighted by the heat that each mode carries, and that of the free path needn't be the product of the other two. These medians follow whichever modes still carry the heat, so more scattering can raise them.", "Branches are counted from the lowest at each wavevector.", "The phonons' mesh has 490 wavevectors, and a listed mode's share of the heat is that of all its equivalent wavevectors together. The modes nearest Γ also stand for the longer waves that the mesh misses, so their shares, and those of the lowest frequencies, depend on the mesh.", "Tunnelling between branches is in the conductivity, and is left out of the shares of the heat and of the medians.", "The grains' walls are taken to scatter every phonon. The values by axis within one grain include tunnelling.", "The crystal is taken as perfectly ordered, and any mixing of its elements on one kind of site, as in a solid solution, would usually lower the conductivity, and greatly if their masses differ widely.", "An element's sites are numbered in the order in which the structure lists them.", "The heat capacity and the diffusivity too are the vibrations' alone.", "Wavevectors q are in the reciprocal axes of the conventional cell.", "The remaining notes are on the crystal's structure and ground state.", "r²SCAN can choose the wrong magnetic order, or give one to a crystal that really has none."], "caution": "The crystal's structure or ground state is in some doubt; see the notes after the results.", "structure": {"cell": {"a": 7.604, "b": 10.358, "c": 7.605, "beta": 90.03}, "sites": [["Zn", "2a", 0, 0, 0], ["Mn", "2b", 0, 0.4992, 0.5], ["Ga", "2a", 0, 0.4989, 0], ["Ga", "2b", 0, 1.0004, 0.5], ["Ga", "4c", 0.2493, 0.2497, 0.7534], ["S", "4c", 0.001, 0.8708, 0.7453], ["S", "4c", 0.0039, 0.3673, 0.2401], ["S", "4c", 0.241, 0.1322, 0.4994], ["S", "4c", 0.2445, 0.6283, 0.9959]], "relaxed_in": "r²SCAN", "starting_structure": "a guess, made by putting other elements into another crystal's structure, and relaxing or resizing it with learned potentials"}, "values": {"conductivity_W_per_m_K": 11, "conductivity_by_axis_W_per_m_K": {"a": 9.7, "b": 14, "c": 8.9}, "isotopically_pure_conductivity_W_per_m_K": 11, "conductivity_in_100_nm_grains_W_per_m_K": 4.8, "conductivity_by_axis_within_one_100_nm_grain_W_per_m_K": {"a": 4.3, "b": 6.1, "c": 3.9}, "frequency_below_which_heat_is_carried_in_100_nm_grains_cm-1": {"50%": 59, "90%": 97}, "percent_of_heat_by_the_lowest_three_branches_in_100_nm_grains": 68, "lattice_thermal_diffusivity_mm2_per_s": 6.3, "isochoric_heat_capacity_MJ_per_m3_K": 1.73, "heat_carriers": {"median_free_path_nm": 140, "median_speed_km_per_s": 2.7, "median_lifetime_ps": 48, "percent_of_heat_capacity_that_carries_half_the_heat": 0.96}, "frequency_below_which_heat_is_carried_cm-1": {"50%": 47, "90%": 83}, "percent_of_heat_by_frequency_cm-1": {"0 to 20": 3, "20 to 30": 22, "30 to 40": 13, "40 to 50": 14, "50 to 60": 18, "60 to 70": 13, "70 to 80": 7, "80 to 90": 4, "90 to 100": 3, "over 100": 4}, "percent_of_heat_by_branch": {"1": 29, "2": 26, "3": 27, "4": 8, "5": 2, "6": 2, "7 to 42": 6}, "modes_that_carry_the_most_heat": [{"branch": 3, "at": "q = (0, 1/5, 0)", "equivalent_wavevectors": 2, "frequency_cm-1": 29, "speed_km_per_s": 4.5, "lifetime_ps": 160, "percent_of_heat": 3.2}, {"branch": 3, "at": "q = (0, 0, 1/7)", "equivalent_wavevectors": 2, "frequency_cm-1": 29, "speed_km_per_s": 4.5, "lifetime_ps": 120, "percent_of_heat": 2.4}, {"branch": 3, "at": "q = (1/7, 0, 0)", "equivalent_wavevectors": 2, "frequency_cm-1": 30, "speed_km_per_s": 4.5, "lifetime_ps": 120, "percent_of_heat": 2.4}, {"branch": 3, "at": "q = (0, 1/5, 1/7)", "equivalent_wavevectors": 4, "frequency_cm-1": 46, "speed_km_per_s": 4.9, "lifetime_ps": 58, "percent_of_heat": 2.3}, {"branch": 3, "at": "q = (1/7, 1/5, 0)", "equivalent_wavevectors": 4, "frequency_cm-1": 47, "speed_km_per_s": 4.9, "lifetime_ps": 53, "percent_of_heat": 2.1}, {"branch": 3, "at": "q = (1/7, 1/5, 1/7)", "equivalent_wavevectors": 4, "frequency_cm-1": 53, "speed_km_per_s": 4.5, "lifetime_ps": 56, "percent_of_heat": 1.7}, {"branch": 3, "at": "q = (1/7, 1/5, −1/7)", "equivalent_wavevectors": 4, "frequency_cm-1": 52, "speed_km_per_s": 4.5, "lifetime_ps": 53, "percent_of_heat": 1.6}, {"branch": 1, "at": "q = (0, 1/5, 0)", "equivalent_wavevectors": 2, "frequency_cm-1": 19, "speed_km_per_s": 3.0, "lifetime_ps": 160, "percent_of_heat": 1.4}], "heat_capacity_weighted_anharmonic_linewidth_percent_of_frequency": 0.96, "cubic_forces_at_classical_thermal_displacements_percent_of_harmonic": 18, "four_phonon_percent_of_heat_carrying_phonons_scattering": 9, "tunnelling_percent_of_conductivity": 1}, "ground_state": {"method": "r²SCAN", "program": "dft", "energy_above_hull_meV_per_atom": 1, "magnetic_order": "antiferromagnetic"}, "notes_on_the_results": {"notes": ["The forces are those of the antiferromagnetic state that was calculated, at 0 K. Its spins then have less symmetry than the crystal, so the fit averages the force constants over their domains, and misses the harmonic forces by 0.7%. Heat that the spins carry is left out, and so is their scattering of phonons. That scattering would lower the lattice's part, above all where the spins are disordered. In our test at 300 K, MnF₂, MnO and MnTe, and NiO and Fe₂O₃ with a U, came out at 0.7 to 1.4 times their measured conductivities, but Cr₂O₃ at 3.4 times.", "The conductivity would be 10% higher without four-phonon scattering, and unchanged in the relaxation-time approximation.", "Our own correction for the longest sound waves, which phono3py's mesh samples poorly, gives 14% of the conductivity.", "By the fitted force constants, the lowest optical mode at Γ is 62 cm⁻¹, with 47% of its kinetic energy on Ga (29% on Ga3), 30% on S (11% on S2 and 10% on S1), 12% on Zn and 11% on Mn; and the lowest mode of the waves that double the cell, at q = (0, 0, 1/2), is 41 cm⁻¹, moving the atoms mostly along a, with 45% of its kinetic energy on Ga (23% on Ga3 and 19% on Ga1), 34% on S (16% on S4) and 19% on Zn. A mode can be low because its atoms are heavy, so these shares needn't show which atom is held most loosely.", "A separate calculation of its harmonic spectrum, by frozen waves, found no imaginary mode at its own wavevectors.", "The remaining notes are on the crystal's structure and ground state.", "Without a U, the gap in r²SCAN of a compound with moments on an open d shell can be several times too narrow."]}, "run_times": {"this_property": ["Drawing of randomly displaced supercells: 3 s on 4 vCPUs (Intel Xeon).", "r²SCAN single point, 74 runs (spin-polarised): from 24 s (84 atoms, 4 k-points) to 4.1 min (140 atoms, 2×2×2 k-mesh) on 16 vCPUs, summing to 82 min.", "PBEsol+U single point, 2 runs (28 atoms, spin-polarised): 22 s (20 k-points) and 63 s (84 k-points) on 16 vCPUs (Intel Xeon).", "PBEsol+U relaxation (28 atoms, 20 k-points, spin-polarised, 5 steps): 39 s on 16 vCPUs (Intel Xeon).", "PBEsol+U single point with band energies, 2 runs (28 atoms, 84 k-points, spin-polarised): 62 s (bands at 7 k-points) and 1.8 min (bands at 84 k-points) on 16 vCPUs (Intel Xeon).", "PBEsol+U DFPT permittivity and Born charges with their ground state (28 atoms, 36 k-points, further k-points of its own for the field's response, spin-polarised): 4.2 min on 16 vCPUs (Intel Xeon).", "phono3py and FourPhonon, phonon Boltzmann transport with three-phonon scattering and randomly sampled four-phonon processes, after a fit of force constants to given forces (14 atoms, 490 three-phonon q-points): 7.0 min on 16 vCPUs (AMD EPYC).", "Together these used 26 vCPU-hours."]}}